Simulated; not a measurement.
{"formula": "Hf2Nb4C3P3", "space_group": "C2/c", "property": "plasma frequency and Fermi velocity", "method": {"name": "r²SCAN", "program": "The DFT code and BoltzTraP2 26.3.1", "known_error": "In our tests on 28 metals, its plasma frequencies missed the measured ones by 13% in the median and were mostly too high, most of all in the magnets Fe and FeSn, at 1.7 and 2.6 times the measured."}, "notes": ["BoltzTraP2 interpolated the bands from 1392 irreducible k-points. The sums over the Fermi surface are at 300 K, without spin–orbit coupling. The plasma frequency is Drude's, unscreened. All electrons are taken to have one mean free path λ, which isn't calculated. Correlations that make electrons heavier are left out."], "structure": {"cell": {"a": 9.993, "b": 5.778, "c": 12.169, "beta": 105.87}, "sites": [["Hf", "8f", 0.048, 0.0829, 0.8949], ["Nb", "8f", 0.1162, 0.4164, 0.0989], ["Nb", "8f", 0.2173, 0.4167, 0.4011], ["C", "4c", 0.25, 0.25, 0], ["C", "8f", 0.0829, 0.2486, 0.5], ["P", "4e", 0, 0.5749, 0.25], ["P", "8f", 0.1711, 0.088, 0.25]], "relaxed_in": "r²SCAN", "starting_structure": "a calculated one from the Open Quantum Materials Database"}, "values": {"plasma_frequency_eV": 3.38, "rms_fermi_velocity_1e5_m_per_s": 4.96, "resistivity_times_mean_free_path_1e-16_ohm_m2": 22.2, "lowest_plasma_frequency_eV": 3.08, "highest_plasma_frequency_eV": 3.53, "resistivity_times_mean_free_path_along_best_axis_1e-16_ohm_m2": 20.1, "resistivity_times_mean_free_path_along_worst_axis_1e-16_ohm_m2": 27.2}, "ground_state": {"method": "r²SCAN", "program": "dft", "energy_above_hull_meV_per_atom": 18, "magnetic_order": "none"}, "notes_on_the_results": {"notes": ["The plasma frequency is 3.53 eV along a, 3.51 along b and 3.08 normal to the ab plane, with a root mean square of 3.38. On their own k-mesh, these sums have 0.25 states per eV and atom at the Fermi level.", "The resistivity times λ is 20.1 × 10⁻¹⁶ Ω m² along a, 20.7 along b and 27.2 normal to the ab plane, with a harmonic mean of 22.2."]}, "run_times": {"this_property": ["r²SCAN single point with band energies, 8 runs (24 atoms, 144 k-points): from 26 s (bands at 72 k-points) to 2.5 min (bands at 481 k-points) on 16 vCPUs, summing to 12 min.", "BoltzTraP2, band interpolation and Boltzmann transport, 4 runs (24 atoms): from 4 s (10 bands, 72 irreducible k-points) to 13 s (10 bands, 1,392 irreducible k-points) on 4 vCPUs (Intel Xeon), summing to 26 s.", "Together these used 3.1 vCPU-hours."]}}